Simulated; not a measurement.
{"formula": "SnO2", "space_group": "P4_2/mnm", "property": "the optical frequencies, with the atoms that move in each", "method": {"name": "lattice dynamics at Γ, starting from the crystal as relaxed in LDA", "program": "our DFT code", "run_in": "LDA", "as_run": ["Our DFT code calculated the vibrations at Γ by perturbation theory in LDA, for the relaxed crystal."], "in_general": "The harmonic frequencies at the zone centre of the primitive cell are calculated in the ground state's own method and magnetic order, for a metal or an insulator. They leave out the longitudinal shift, anharmonicity and the rest of the zone, so they can't show that a crystal is stable. Against 15 or more crystals' measurements, r²SCAN's and HSE06's highest frequency was typically 2 or 3% off, more if soft. Our DFT code gives the force constants, or VASP the forces on displaced atoms, from which our own scripts take them. The scripts impose the crystal's symmetry and the acoustic sum rule, and find the modes."}, "notes": ["Our DFT code calculated the vibrations at Γ by perturbation theory in LDA, for the relaxed crystal."], "structure": {"cell": {"a": 4.723, "c": 3.19}, "sites": [["Sn", "2a", 0, 0, 0], ["O", "4f", 0.3061, 0.3061, 0]], "relaxed_in": "LDA", "starting_structure": "a measured one from the Crystallography Open Database"}, "values": {"lowest_optical_vibration_at_Γ_in_cm⁻¹": 103, "highest_vibration_at_Γ_without_the_longitudinal_shift_in_cm⁻¹": 755}, "notes_on_the_results": {"notes": ["Optical vibrations at Γ in cm⁻¹, each with the element that has the largest share of its kinetic energy: 103 (100% O), 146 (92% Sn), 224 (×2, 79% O), 281 (×2, 92% Sn), 348 (100% O), 461 (79% O), 467 (×2, 100% O), 559 (92% O), 597 (×2, 92% O), 627 (100% O), 755 (100% O). In a polar crystal these are the transverse frequencies.", "Each element's frequency in cm⁻¹, if one of its atoms moved in every primitive cell, all in step, with the other atoms held, as a root mean square over sites and directions: Sn 228 and O 477. That leaves out the forces between an atom and its own copies, the nearest 3.2 Å away, so an atom that moved alone could be far faster. The root mean square of all the frequencies at Γ, with the three acoustic ones as zero, is 411 cm⁻¹."]}, "run_times": {"this_calculation": ["Our DFT code, LDA DFPT Γ-point phonons with their ground state (6 atoms, 300 k-points): 26 s on 4 vCPUs (Intel Xeon)."]}}